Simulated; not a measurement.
{"material": "amorphous Al₉₀Mg₁₀ oxynitride with 50% N", "nominal_atomic_percent": {"Al": 41.67, "Mg": 4.63, "N": 26.85, "O": 26.85}, "how_its_cells_were_made": "The learned potential PET-MAD-S 1.6 cooled 6 melts of about 99 atoms (starting temperature 3100 to 3700 K) at 69 to 82 K/ps, with its pressure corrected to DFT's, to 45% of their starting temperature, and then to 300 K in a few ps. VASP, in r²SCAN+rVV10 without spin, then relaxed each glass's atoms and volume at 0 K. Springs kept the hot anions from pairing. So fast a quench leaves more disorder than a real glass has, and the composition may really crystallise or unmix.", "cells": 6, "density": {"method": "The volume that VASP's r²SCAN+rVV10 gave after the learned potential's quench.", "known_error": "It was 4% from the measured density (root mean square) in 45 oxide glasses and dense films.", "g_per_cm3": 3.02}, "thermal_conductivity": {"method": "Calculated by the harmonic theory of Allen and Feldman, in r²SCAN+rVV10 without spin, by our plane-wave PAW DFT code. That relaxed each cell's atoms again at its volume, to 0.003 eV/Å, and found its force constants by perturbation theory, at 500 eV and Γ. They were interpolated to 4×4×4 wavevectors, with the long-ranged forces of the Born charges. A mode's diffusivity sums its couplings to the others by the heat flux, and we gave that sum's delta function a Gaussian's standard deviation of 1.5 to 1.6 meV, which is four spacings of the lower half of the modes. The modes have Bose–Einstein statistics, and the structure is frozen at every temperature. Anharmonicity, the long free paths of sound waves, any electrons' heat and a film's interfaces are left out.", "known_error": "It usually reads low, and it failed its check on films. For about 55 bulk oxide glasses at room temperature, it gave a median 0.8 of the measured value, and 0.65 to 1.1 for eight in ten. About a quarter of those were measured as diffusivities, which we multiplied by our own heat capacities. For 19 oxide and nitride films the median was 0.8 too, but that range was 0.5 to 1.6, and it predicted the changes between one laboratory's films no better than assuming none. In–Zn and In–Ga–Zn oxides read 0.45 to 0.75, and no oxide of Hf or Zr could be checked. Other temperatures are nearly unchecked, and the cold values can be much lower still, as Si₃N₄'s was at 100 K.", "numerical_tests": "In tests on three to fourteen oxide cells each, other k-points, a higher cutoff or HSE06 moved the value at 300 K by under 2%. Twice the atoms moved Al₂O₃'s by 2%, and SiO₂'s by −1 ± 8%. VASP's force constants, with our own sum, agreed within 3% in two cells.", "cautions": ["Some of these results are doubtful; see the notes after them."], "at_300_k_w_per_m_k": 1.5, "its_standard_error_over_the_cells": 0.02, "by_cell_at_300_k_w_per_m_k": {"1": 1.5, "2": 1.52, "3": 1.48, "4": 1.48, "5": 1.58, "6": 1.47}, "thermal_diffusivity_at_300_k_mm2_per_s": 0.637, "by_temperature_w_per_m_k": {"100 K": 0.576, "150 K": 0.921, "200 K": 1.18, "250 K": 1.37, "300 K": 1.5, "400 K": 1.68, "500 K": 1.78, "600 K": 1.84}, "notes_on_the_results": {"cautions": ["In cell 3, the Bragg reflections are near or over our limit for a glass, so there may be some crystalline order.", "In every cell, halving or doubling the Gaussian changes the value at 100 K by 12 to 17%."]}}, "minimum_thermal_conductivity": {"method": "Cahill and Pohl's formula, for comparison, with the speeds of sound from Voigt's averages of VASP's r²SCAN+rVV10 elastic constants. For those a learned potential proposed how the ions follow a strain.", "known_error": "For about 75 oxides and nitrides, the value at 300 K was a median 1.0 times the measured one, and 0.7 to 1.6 for eight in ten. Such cells' Young's moduli average about a fifth under the measured ones, so the speeds are probably a tenth low.", "longitudinal_and_transverse_speeds_km_per_s": [8.84, 4.94], "at_300_k_w_per_m_k": 1.5, "at_high_temperature_w_per_m_k": 2.1}, "thermodynamics": {"method": "Our harmonic sums over the same r²SCAN+rVV10 modes of our DFT code, at constant volume.", "known_error": "They weren't checked against measurements. They leave out anharmonicity, expansion, the glass transition and the configurational entropy.", "heat_capacity_j_per_g_k": {"100 K": 0.209, "150 K": 0.385, "200 K": 0.544, "250 K": 0.676, "300 K": 0.781, "400 K": 0.926, "500 K": 1.01, "600 K": 1.07}, "vibrational_entropy_at_300_k_j_per_k_and_mole_of_atoms": 12.7, "zero_point_energy_mev_per_atom": 91.5}, "vibrations": {"method": "Our sums over the same harmonic r²SCAN+rVV10 modes and Allen–Feldman diffusivities of our DFT code, with the cells pooled. A participation ratio is 1 where all atoms share a mode's energy equally.", "known_error": "They weren't checked against measurements. In four cells of various glasses, VASP's wavenumbers agreed within about 5 cm⁻¹ (root mean square). So small a cell describes the lowest band poorly, and overstates a localised mode's participation ratio.", "columns": ["per cent of the modes", "their mean diffusivity in mm²/s", "per cent of the conductivity at 300 K", "their mean participation ratio at Γ", "per cent of the infrared intensity at Γ, by the Born charges of every cell"], "by_wavenumber_per_cm": {"0 to 100": [1.5, 2.124, 7.5, 0.15, 0.3], "100 to 200": [9.7, 0.9, 20.5, 0.43, 2.0], "200 to 300": [15.0, 0.784, 25.5, 0.47, 3.8], "300 to 400": [14.3, 0.719, 20.1, 0.48, 5.6], "400 to 500": [12.0, 0.55, 11.2, 0.45, 7.9], "500 to 600": [12.5, 0.384, 6.8, 0.41, 16.6], "600 to 700": [12.2, 0.272, 3.8, 0.33, 26.6], "700 to 800": [11.1, 0.241, 2.5, 0.27, 23.7], "800 to 900": [8.2, 0.263, 1.6, 0.21, 10.0], "900 to 1000": [3.4, 0.23, 0.4, 0.12, 3.2], "1000 to 1100": [0.3, 0.055, 0.0, 0.02, 0.4]}}, "dielectric_response": {"method": "Perturbation theory in r²SCAN+rVV10 by our DFT code, on a shifted 2×2×2 mesh, with the ions' part from the harmonic modes at Γ. One soft mode can dominate that part in a cell, so these are medians over every cell.", "known_error": "These weren't themselves checked against measurements. In 356 oxide cells both constants were a median 2% above those of a method in VASP, whose static constant erred by about 25% against measured oxides. That one was 1.6 to 1.8 times too high for five of nine films with much La or Zr, and only 0.4 to 0.6 of the four highest measured constants, those of Nb₂O₅, SrTa₂O₆, LaLuO₃ and a bismuth borate.", "electronic_dielectric_constant": 3.54, "static_dielectric_constant": 9.51, "mean_born_charges_e": {"Al": 2.59, "Mg": 2.04, "N": -2.32, "O": -2.05}}, "run_times": ["r²SCAN+rVV10 relaxation, perturbation theory with a field and Allen–Feldman sums in our DFT code, 6 runs (97 to 104 atoms): 308 to 355 s each on 16 vCPUs (AMD EPYC)."]}